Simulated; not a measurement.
{"formula": "Pd4AgP", "space_group": "C2/c", "property": "relaxed structure and formation energy", "method": {"name": "r²SCAN", "program": "dft", "known_error": "On alloys and other crystals with few anions or none in our tests, it missed measured formation enthalpies by 0.05 eV per atom and volumes by 1.5% on average. Its competing phases and elements may have used any of our builds. Put on one zero, their energies agreed within 0.13 meV per atom in nine of ten, but about one magnetic run in fifty ended in another state."}, "notes": ["A learned potential took the relaxation's first steps, and DFT finished it. No distortion of lower symmetry was looked for, except any that an order of spins or orbitals brings, so the crystal may be unstable against one.", "The hull is built from a list of measured and predicted phases of these elements, in the same method. Most of those were relaxed by a learned potential and then loosely by DFT, which in a few left the potential's cell as it was.", "In our tests the cohesive energies of 22 transition metals missed by 0.4 eV per atom on average, and a compound carries its elements' errors in proportion.", "The states at the Fermi level are averaged over about 0.1 eV.", "A label such as Pd1 counts that element's sites, in the structure's order.", "The formation energy is relative to fcc Pd (ferromagnetic in r²SCAN, unlike the real metal; the moments lower that metal by about 10 meV per Pd atom), fcc Ag and black P (measured enthalpies usually start from red P or else from white P, which lies higher).", "Our list of phases has no other structure of this formula, so none was compared."], "values": {"formation_energy_eV_per_atom": -0.293, "energy_above_hull_meV_per_atom": 83, "cohesive_energy_eV_per_atom": 4.07, "band_gap_eV": 0.0, "states_at_fermi_level_per_eV_per_atom": 0.35, "unenhanced_sommerfeld_coefficient_mJ_per_K2_per_mol_of_atoms": 0.82, "density_g_per_cm3": 9.83, "volume_Å3_per_atom": 15.89, "magnetic_order": "none", "dimensions_of_bonding": 3, "is_polar": false, "nearest_neighbours_Å": {"Pd–P": 2.25, "Pd–Ag": 2.81}, "neighbours": {"Pd1": "1 P at 2.25 Å, 6 Pd at 2.77 to 2.98 Å and 3 Ag (1 at 2.89, 1 at 2.93 and 1 at 2.98 Å)", "Pd2": "2 P at 2.26 and 2.27 Å (117° apart), 2 Ag at 2.81 and 2.90 Å and 6 Pd at 2.83 to 3.09 Å", "Ag": "10 Pd at 2.81 to 2.98 Å and 2 Ag at 3.00 Å [anticuboctahedron]", "P": "6 Pd (2 at 2.25, 2 at 2.26 and 2 at 2.27 Å) [PPd₆ octahedron, angles 80 to 100°]"}, "lowest_mixture_of_other_formulas": [{"formula": "Pd20Ag3P6", "space_group": "Fm-3m", "share_of_atoms": 0.763, "formation_energy_eV_per_atom": -0.448, "structure_is_by_analogy": true}, {"formula": "PdAg", "space_group": "R-3m", "share_of_atoms": 0.175, "formation_energy_eV_per_atom": -0.076, "structure_is_from": "the Materials Project"}, {"formula": "Pd6P", "space_group": "P2_1/c", "share_of_atoms": 0.061, "formation_energy_eV_per_atom": -0.331, "structure_is_from": "the Materials Project"}], "energy_above_that_mixture_meV_per_atom": 83}, "structure": {"cell": {"a": 13.263, "b": 5.203, "c": 5.682, "beta": 103.39}, "sites": [["Pd", "8f", 0.0893, 0.0857, 0.9378], ["Pd", "8f", 0.1825, 0.3859, 0.617], ["Ag", "4e", 0, 0.4085, 0.25], ["P", "4c", 0.25, 0.25, 0]], "relaxed_in": "r²SCAN", "before_relaxation": {"source": "a calculated one from the Alexandria database", "space_group": "C2/c", "cell": {"a": 13.379, "b": 5.255, "c": 5.71, "beta": 103.01}, "sites": [["Pd", "8f", 0.0897, 0.0843, 0.9369], ["Pd", "8f", 0.1825, 0.3866, 0.6168], ["Ag", "4e", 0, 0.409, 0.25], ["P", "4c", 0.25, 0.25, 0]]}}, "notes_on_the_results": {"notes": ["No lower state came from starting with parallel spins."]}, "run_times": {"relaxation_and_ground_state": ["The learned potential PET-MAD, first guess at the structure, which DFT may not use (12 atoms): 14 s on 4 vCPUs (AMD EPYC).", "r²SCAN single point, 2 runs (12 atoms): 18 s (200 k-points, light settings) and 20 s (48 k-points, spin-polarised) on 4 vCPUs (Intel Xeon).", "r²SCAN single point, 3 runs (12 atoms): from 13 s (200 k-points, spin-polarised, light settings) to 17 s (540 k-points) on 16 vCPUs, summing to 44 s.", "r²SCAN relaxation (12 atoms, 243 k-points, 6 steps): 19 s on 16 vCPUs (Intel Xeon).", "r²SCAN single point with band energies (12 atoms, 240 k-points, bands at 346 k-points): 20 s on 16 vCPUs (Intel Xeon).", "Together these used 26 vCPU-minutes."]}}